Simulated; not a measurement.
{"material": "amorphous SiO₂/largely crystalline HfO₂ with an oxide layer of 75% Be and 25% Y", "family": "dipole layers between amorphous silica and largely crystalline hafnia", "design": {"dopant": "Be", "codopant": "Y", "share": 25}, "added_cations_1e14_per_cm2": {"Be": 5.44, "Y": 1.81}, "method": "Learned potentials made this structure. NEP89 quenched the two films, and PET-MAD relaxed them, and then, with every mass set to 25 u, melted the middle of the stack at 5000 K, held it at 3200 K for 4.5 ps, cooled it to 1400 K in 9 ps and then to 100 K, and relaxed it. r²SCAN at 500 eV (PAW, Γ point, dipole correction) then relaxed it for up to 12 steps, towards 0.12 eV/Å. Atoms tagged 0 stayed where the potentials put them, and those tagged 2 moved as one body. The undoped stacks' and crystalline oxides' values were calculated beforehand in the DFT code, with the same PAW files. A threshold shift is the vacuum step of a blank, which is the same stack with a layer of HfO₂, less this stack's.", "check_against_measurements": "This method missed its check: for six elements, differences between mean shifts were 0.32 V off, where 0.25 was allowed and predicting no change gives 0.44. That supports a large change's direction, and not its size. The other quantities are unchecked. No measured shift was compared for Be. Measured with Y alone, in other stacks: −0.14 V for 0.1 nm of its oxide, and −0.22 V for 0.7 nm (Zheng et al., IEEE Transactions on Electron Devices, 2022).", "limits": "There is no silicon channel, gate metal or fixed charge, and the layer was put at the interface by hand. The potentials have no explicit long-range electrostatics. PET-MAD's energies favour large dipoles more than r²SCAN's do, so it probably exaggerates differences between layers. The slab's free faces can set its gap. The melt's height is fixed by an assumed volume for each oxide, which the added thickness mostly repeats.", "note": "This is one small glass. Its step scatters from glass to glass by 0.6 to 1.2 V, depending on the layer, so only the mean of many is a prediction. A state's shares are as the DFT code divides it among the atoms, and another division would give other shares.", "zero_of_the_shifts": "The blank only adds HfO₂ to HfO₂, which should shift nothing, yet its vacuum step lies 0.26 ± 0.05 V from that of the stack with no layer, for an unknown cause. So the zero of these shifts is unsure by about that much, and those from the blank were mostly more negative than the measured ones. This layer's mean shift is negative from the blank and positive from the stack with no layer, so the calculation doesn't show which way it moves a threshold.", "threshold_shift_of_all_cells_V": {"mean": -0.084, "standard_error": 0.073, "cells": 128, "mean_from_the_stack_with_no_layer": 0.18}, "r2SCAN": {"vacuum_step_hafnia_less_silica_eV": -2.401, "slab_gap_eV": 3.985, "highest_filled_state_shares": {"O": 0.95, "Si": 0.03, "Hf": 0.0, "Be": 0.0, "Y": 0.01}, "lowest_empty_state_shares": {"O": 0.4, "Si": 0.0, "Hf": 0.6, "Be": 0.0, "Y": 0.0}, "threshold_shift_V": 0.015, "largest_force_left_eV_per_angstrom": 0.172, "dopants": {"Be": {"effective_coordination_number": 3.13, "oxygen_bond_angstrom": 1.567, "share_of_its_oxygens_on_Si": 0.65, "share_of_its_oxygens_on_Hf": 0.59}, "Y": {"effective_coordination_number": 4.44, "oxygen_bond_angstrom": 2.206, "share_of_its_oxygens_on_Si": 0.7, "share_of_its_oxygens_on_Hf": 0.4}}, "Si_O_Si_bridges": 38, "oxygens_on_one_Si": 20, "O_O_bonds": 0}, "structure_from_the_learned_potentials": {"cell_angstrom": [10.5, 10.5, 28.0], "elements": "O Si Si Si O O O Si O O O Si Si O Si O Si Si Si O Si O O Si O O O Si Si O O O O O Si O O Si O O Si O O O O Si O O Si O O O O Si O Si O O O Si Si O O Si O O O O O O O O Hf O O Hf O O O O Hf O O Hf Hf O Hf O O O Hf O Hf O O O O O Hf O Hf O O O Hf O O Hf O O Hf Hf O O Hf O O O O Hf Hf O O O O Hf O Hf O O Hf O O O Hf O O O Hf O Hf O O Hf O Be Be Y O Be O O Be O O Be Y Be O O O", "tags": "11100011111001000110111001011001110001011000001100101011000001110010000121212211121221122211111221212111221211112122221122111122221211222222112111111111111111111", "positions_angstrom": [[4.155, 3.968, 9.801], [0.527, 10.451, 9.35], [6.458, 7.316, 9.122], [1.159, 3.825, 5.928], [6.919, 7.622, 5.944], [6.469, 1.469, 6.166], [9.911, 4.318, 9.957], [9.374, 4.172, 11.515], [3.424, 3.337, 13.325], [7.903, 0.426, 11.196], [3.823, 9.518, 11.228], [8.874, 3.632, 6.254], [10.361, 4.846, 8.429], [2.21, 10.187, 13.06], [3.841, 4.795, 5.732], [1.033, 4.197, 7.515], [7.846, 0.888, 6.843], [7.117, 1.073, 9.875], [4.653, 9.721, 9.883], [4.77, 3.497, 5.333], [6.895, 5.438, 13.225], [10.112, 0.084, 12.576], [4.001, 5.547, 14.59], [8.081, 8.376, 6.828], [1.217, 0.791, 8.165], [7.848, 4.593, 12.114], [1.856, 8.238, 7.346], [7.066, 0.118, 15.494], [0.98, 9.605, 12.201], [8.982, 2.022, 6.547], [10.392, 9.069, 8.798], [2.735, 5.69, 12.362], [5.491, 8.361, 9.849], [6.8, 4.836, 14.735], [2.26, 1.358, 7.063], [3.602, 4.779, 7.331], [3.718, 9.927, 8.556], [9.348, 1.095, 11.464], [2.317, 4.683, 5.14], [7.314, 2.629, 10.102], [3.727, 9.549, 12.835], [7.567, 8.204, 8.387], [1.594, 2.268, 5.914], [10.159, 4.002, 5.302], [4.715, 6.122, 5.411], [6.066, 3.047, 6.216], [4.559, 3.334, 15.871], [5.596, 0.535, 9.936], [0.318, 7.854, 7.822], [0.245, 6.421, 8.595], [10.284, 5.137, 12.401], [8.157, 9.908, 6.287], [3.711, 8.118, 13.572], [4.162, 3.597, 8.274], [9.49, 2.609, 12.039], [3.892, 4.852, 13.079], [7.372, 3.883, 5.692], [3.384, 2.216, 7.875], [7.768, 0.681, 8.429], [3.17, 9.232, 7.179], [5.41, 7.195, 6.42], [1.318, 9.901, 10.653], [7.055, 6.211, 10.059], [1.54, 0.405, 15.592], [5.585, 6.609, 7.936], [2.811, 0.039, 6.286], [0.693, 8.076, 12.596], [9.612, 7.793, 6.701], [8.996, 4.578, 7.576], [4.389, 8.449, 6.489], [5.712, 3.369, 7.788], [7.144, 6.992, 13.327], [4.356, 0.018, 22.431], [2.528, 6.715, 16.976], [5.828, 0.019, 21.046], [2.875, 10.488, 18.679], [3.064, 8.776, 22.804], [8.348, 7.018, 20.852], [0.838, 1.878, 15.356], [10.461, 6.872, 18.069], [2.609, 3.132, 15.145], [8.352, 3.518, 20.853], [8.997, 8.722, 14.275], [4.356, 3.519, 22.434], [6.94, 5.272, 21.338], [1.819, 8.644, 19.184], [1.075, 6.207, 13.306], [5.823, 7.02, 21.044], [0.257, 1.768, 22.854], [0.257, 8.77, 22.857], [5.702, 2.241, 17.304], [7.327, 3.421, 16.95], [8.427, 3.526, 18.659], [7.672, 5.308, 19.175], [2.138, 3.847, 17.025], [3.103, 0.02, 20.846], [5.504, 8.768, 22.86], [2.27, 5.275, 19.234], [9.608, 3.518, 22.435], [4.259, 8.998, 18.201], [1.69, 5.273, 21.332], [7.034, 10.465, 17.163], [1.179, 4.608, 14.803], [1.894, 1.777, 19.265], [1.693, 1.771, 21.331], [0.572, 7.022, 21.041], [7.142, 8.725, 19.141], [6.943, 1.769, 21.34], [7.079, 1.86, 19.17], [9.299, 1.651, 17.825], [5.995, 8.306, 17.197], [8.535, 7.134, 18.696], [5.828, 3.52, 21.047], [7.61, 7.154, 17.0], [1.692, 8.771, 21.33], [0.577, 0.02, 21.041], [0.255, 5.27, 22.857], [5.502, 5.27, 22.86], [0.453, 9.85, 14.972], [3.066, 3.421, 18.743], [9.606, 7.02, 22.434], [8.354, 0.013, 20.854], [5.183, 6.532, 18.064], [6.657, 9.117, 15.118], [9.841, 4.279, 17.361], [8.371, 0.1, 18.724], [3.101, 3.521, 20.85], [9.611, 0.017, 22.433], [8.314, 5.272, 22.808], [8.317, 1.771, 22.809], [0.926, 5.6, 16.694], [3.061, 5.275, 22.803], [4.941, 3.949, 18.169], [5.182, 7.196, 15.738], [6.942, 8.769, 21.337], [3.096, 7.029, 20.848], [0.576, 3.522, 21.042], [3.064, 1.772, 22.803], [4.353, 7.021, 22.432], [5.505, 1.769, 22.86], [3.366, 7.059, 18.679], [1.723, 10.385, 17.094], [8.314, 8.769, 22.81], [5.451, 5.188, 16.244], [10.066, 1.06, 10.025], [0.465, 8.3, 18.474], [4.241, 7.152, 14.558], [9.391, 2.714, 15.857], [5.42, 5.023, 12.46], [7.584, 8.151, 14.192], [8.449, 0.755, 14.904], [9.675, 9.113, 18.622], [9.503, 10.191, 14.189], [5.823, 1.186, 15.438], [4.805, 0.07, 13.398], [4.522, 0.838, 14.607], [6.172, 4.342, 10.347], [10.367, 8.344, 14.833], [0.42, 6.963, 15.16], [4.174, 1.44, 18.244], [3.07, 1.008, 15.215]]}, "structure_after_r2SCAN": {"cell_angstrom": [10.5, 10.5, 28.0], "elements": "O Si Si Si O O O Si O O O Si Si O Si O Si Si Si O Si O O Si O O O Si Si O O O O O Si O O Si O O Si O O O O Si O O Si O O O O Si O Si O O O Si Si O O Si O O O O O O O O Hf O O Hf O O O O Hf O O Hf Hf O Hf O O O Hf O Hf O O O O O Hf O Hf O O O Hf O O Hf O O Hf Hf O O Hf O O O O Hf Hf O O O O Hf O Hf O O Hf O O O Hf O O O Hf O Hf O O Hf O Be Be Y O Be O O Be O O Be Y Be O O O", "tags": "11100011111001000110111001011001110001011000001100101011000001110010000121212211121221122211111221212111221211112122221122111122221211222222112111111111111111111", "positions_angstrom": [[4.201, 3.977, 9.805], [0.534, 10.457, 9.327], [6.484, 7.283, 9.102], [1.159, 3.825, 5.928], [6.919, 7.622, 5.944], [6.469, 1.469, 6.166], [10.005, 4.325, 9.947], [9.551, 4.293, 11.507], [3.863, 3.825, 13.145], [8.028, 0.481, 11.229], [3.902, 9.419, 11.248], [8.874, 3.632, 6.254], [10.361, 4.846, 8.429], [2.5, 10.64, 12.879], [3.841, 4.795, 5.732], [1.033, 4.197, 7.515], [7.846, 0.888, 6.843], [7.163, 1.055, 9.902], [4.686, 9.671, 9.866], [4.77, 3.497, 5.333], [7.265, 5.876, 13.078], [10.389, 0.329, 12.531], [4.284, 5.944, 14.595], [8.081, 8.376, 6.828], [1.217, 0.791, 8.165], [8.077, 4.814, 12.071], [1.856, 8.238, 7.346], [7.64, 0.529, 15.298], [1.257, 9.898, 12.153], [8.982, 2.022, 6.547], [10.392, 9.069, 8.798], [3.051, 6.179, 12.32], [5.505, 8.3, 9.844], [7.17, 5.324, 14.61], [2.26, 1.358, 7.063], [3.602, 4.779, 7.331], [3.718, 9.927, 8.556], [9.453, 1.219, 11.449], [2.317, 4.683, 5.14], [7.312, 2.617, 10.145], [3.952, 9.806, 12.808], [7.567, 8.204, 8.387], [1.594, 2.268, 5.914], [10.159, 4.002, 5.302], [4.715, 6.122, 5.411], [6.066, 3.047, 6.216], [5.136, 3.678, 15.622], [5.664, 0.456, 9.972], [0.318, 7.854, 7.822], [0.245, 6.421, 8.595], [10.559, 5.229, 12.34], [8.157, 9.908, 6.287], [3.787, 8.594, 13.858], [4.162, 3.597, 8.274], [9.586, 2.734, 12.031], [4.244, 5.385, 13.028], [7.372, 3.883, 5.692], [3.384, 2.216, 7.875], [7.768, 0.681, 8.429], [3.17, 9.232, 7.179], [5.41, 7.195, 6.42], [1.434, 9.939, 10.57], [7.134, 6.16, 9.982], [2.143, 0.731, 15.386], [5.585, 6.609, 7.936], [2.811, 0.039, 6.286], [1.018, 8.413, 12.775], [9.612, 7.793, 6.701], [8.996, 4.578, 7.576], [4.389, 8.449, 6.489], [5.712, 3.369, 7.788], [7.739, 7.38, 13.124], [5.134, 0.501, 22.227], [3.219, 7.188, 16.698], [6.607, 0.502, 20.842], [3.58, 10.973, 18.463], [3.842, 9.259, 22.599], [9.127, 7.501, 20.647], [1.451, 2.209, 15.194], [11.17, 7.341, 17.92], [3.168, 3.476, 14.975], [9.13, 4.002, 20.648], [9.505, 9.067, 14.29], [5.134, 4.002, 22.229], [7.718, 5.755, 21.133], [2.506, 9.126, 18.986], [1.327, 6.386, 13.221], [6.602, 7.503, 20.839], [1.035, 2.251, 22.65], [1.035, 9.253, 22.652], [6.341, 2.663, 16.932], [8.048, 3.714, 16.704], [9.077, 3.966, 18.451], [8.368, 5.776, 18.973], [2.827, 4.305, 16.834], [3.881, 0.503, 20.641], [6.282, 9.251, 22.655], [2.978, 5.752, 19.004], [10.386, 4.002, 22.23], [4.932, 9.474, 18.001], [2.468, 5.756, 21.128], [7.593, 11.008, 16.966], [1.555, 4.858, 14.696], [2.623, 2.262, 19.056], [2.472, 2.254, 21.126], [1.35, 7.505, 20.837], [7.835, 9.201, 18.932], [7.722, 2.252, 21.135], [7.83, 2.31, 19.02], [10.013, 2.093, 17.639], [6.624, 8.738, 16.987], [9.212, 7.623, 18.476], [6.606, 4.003, 20.842], [8.251, 7.619, 16.803], [2.471, 9.254, 21.125], [1.355, 0.504, 20.836], [1.033, 5.753, 22.652], [6.28, 5.753, 22.655], [0.997, 10.184, 14.883], [3.795, 3.882, 18.534], [10.384, 7.503, 22.229], [9.132, 0.496, 20.649], [5.803, 6.998, 17.901], [7.188, 9.527, 14.97], [10.506, 4.725, 17.203], [9.03, 0.587, 18.501], [3.879, 4.004, 20.645], [10.389, 0.5, 22.228], [9.093, 5.755, 22.603], [9.095, 2.254, 22.604], [1.55, 6.024, 16.567], [3.839, 5.758, 22.598], [5.64, 4.409, 17.869], [5.676, 7.646, 15.567], [7.72, 9.252, 21.132], [3.875, 7.512, 20.643], [1.354, 4.005, 20.837], [3.843, 2.255, 22.598], [5.131, 7.504, 22.228], [6.283, 2.252, 22.655], [3.997, 7.56, 18.462], [2.419, 10.781, 16.901], [9.093, 9.252, 22.605], [5.862, 5.661, 16.076], [10.128, 1.112, 10.003], [1.139, 8.801, 18.274], [4.319, 7.598, 14.837], [10.074, 3.171, 15.648], [5.735, 5.599, 12.396], [8.118, 8.512, 14.066], [9.039, 1.163, 14.783], [10.347, 9.591, 18.404], [10.02, 10.522, 14.191], [6.386, 1.552, 15.089], [5.17, 0.278, 13.128], [5.074, 1.122, 14.322], [6.202, 4.34, 10.394], [10.98, 8.649, 14.487], [0.909, 7.252, 15.05], [4.895, 1.918, 18.046], [3.666, 1.369, 14.981]]}, "run_times": ["melt and quench of 2 cells with the learned potential PET-MAD, 64 runs (161 atoms): 2,073 to 7,025 s each on 4 vCPUs (AMD EPYC, Intel Xeon).", "r²SCAN relaxation, 128 runs (161 atoms): 112 to 794 s each on 16 vCPUs (AMD EPYC, Intel Xeon).", "HSE06 single point, 4 runs (161 atoms): 350 to 705 s each on 16 vCPUs (AMD EPYC, Intel Xeon)."]}